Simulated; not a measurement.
{"material": "amorphous SiO₂/largely crystalline HfO₂ with an oxide layer of 75% Zr and 25% Al", "family": "dipole layers between amorphous silica and largely crystalline hafnia", "design": {"dopant": "Zr", "codopant": "Al", "share": 25}, "added_cations_1e14_per_cm2": {"Al": 1.81, "Zr": 5.44}, "method": "Learned potentials made this structure. NEP89 quenched the two films, and PET-MAD relaxed them, and then, with every mass set to 25 u, melted the middle of the stack at 5000 K, held it at 3200 K for 4.5 ps, cooled it to 1400 K in 9 ps and then to 100 K, and relaxed it. r²SCAN at 500 eV (PAW, Γ point, dipole correction) then relaxed it for up to 12 steps, towards 0.12 eV/Å. Atoms tagged 0 stayed where the potentials put them, and those tagged 2 moved as one body. The undoped stacks' and crystalline oxides' values were calculated beforehand in the DFT code, with the same PAW files. A threshold shift is the vacuum step of a blank, which is the same stack with a layer of HfO₂, less this stack's.", "check_against_measurements": "This method missed its check: for six elements, differences between mean shifts were 0.32 V off, where 0.25 was allowed and predicting no change gives 0.44. That supports a large change's direction, and not its size. The other quantities are unchecked. Measured with Al alone, in other stacks: +40 mV for each 10¹⁴/cm² (Suarez-Segovia et al., IEEE Electron Device Letters), and +0.12 V for 0.56 nm of its oxide (Zheng et al., IEEE Transactions on Electron Devices, 2022). No measured shift was compared for Zr.", "limits": "There is no silicon channel, gate metal or fixed charge, and the layer was put at the interface by hand. The potentials have no explicit long-range electrostatics. PET-MAD's energies favour large dipoles more than r²SCAN's do, so it probably exaggerates differences between layers. The slab's free faces can set its gap. The melt's height is fixed by an assumed volume for each oxide, which the added thickness mostly repeats.", "note": "This is one small glass. Its step scatters from glass to glass by 0.6 to 1.2 V, depending on the layer, so only the mean of many is a prediction. A state's shares are as the DFT code divides it among the atoms, and another division would give other shares.", "zero_of_the_shifts": "The blank only adds HfO₂ to HfO₂, which should shift nothing, yet its vacuum step lies 0.26 ± 0.05 V from that of the stack with no layer, for an unknown cause. So the zero of these shifts is unsure by about that much, and those from the blank were mostly more negative than the measured ones. This layer's mean shift is negative from the blank and positive from the stack with no layer, so the calculation doesn't show which way it moves a threshold.", "threshold_shift_of_all_cells_V": {"mean": -0.049, "standard_error": 0.066, "cells": 128, "mean_from_the_stack_with_no_layer": 0.216}, "r2SCAN": {"vacuum_step_hafnia_less_silica_eV": -0.743, "slab_gap_eV": 4.302, "highest_filled_state_shares": {"Si": 0.0, "O": 0.95, "Hf": 0.03, "Zr": 0.02, "Al": 0.0}, "lowest_empty_state_shares": {"Si": 0.0, "O": 0.4, "Hf": 0.59, "Zr": 0.01, "Al": 0.0}, "threshold_shift_V": -1.052, "largest_force_left_eV_per_angstrom": 0.205, "dopants": {"Al": {"effective_coordination_number": 4.79, "oxygen_bond_angstrom": 1.837, "share_of_its_oxygens_on_Si": 0.33, "share_of_its_oxygens_on_Hf": 0.78}, "Zr": {"effective_coordination_number": 5.09, "oxygen_bond_angstrom": 2.074, "share_of_its_oxygens_on_Si": 0.33, "share_of_its_oxygens_on_Hf": 0.7}}, "Si_O_Si_bridges": 41, "oxygens_on_one_Si": 14, "O_O_bonds": 0}, "structure_from_the_learned_potentials": {"cell_angstrom": [10.5, 10.5, 29.0], "elements": "Si O O Si O O Si O O O O O O O O O O O Si Si O Si O O O O Si Si O O Si O O Si Si O Si O Si Si O O O O Si Si O O O O O O O Si Si O O O Si Si Si O O Si O O O Si O O O Si O O O O Hf O O O O Hf O O O O Hf O O O O O O Hf O Hf O O Hf O O O O Hf Hf Hf Hf Hf O Hf Hf Hf Hf O Hf Hf Hf O Hf O O O O Hf O Hf O O O O O O O O O O Hf O O Hf O Hf O O Zr Al Zr Al O Zr O O O O O O Zr O O O O O O O Zr O Zr", "tags": "00100110100011011001000010011011101100100111100001101101110010010111010111121121111211222212122221221222112121112122112211122111221212221122211211111111111111111111111", "positions_angstrom": [[9.808, 4.388, 6.163], [6.827, 3.411, 7.957], [8.908, 9.774, 11.824], [0.954, 9.727, 6.61], [6.502, 7.398, 5.614], [5.013, 6.666, 9.992], [2.896, 4.436, 9.251], [2.878, 5.903, 8.519], [6.726, 8.749, 12.547], [0.759, 0.532, 5.625], [5.803, 4.938, 6.166], [9.678, 7.114, 7.618], [4.818, 5.233, 12.266], [4.584, 0.978, 11.623], [9.866, 4.404, 7.778], [2.878, 8.115, 9.528], [9.812, 3.695, 16.509], [4.779, 7.23, 7.452], [6.358, 0.833, 6.599], [7.593, 8.975, 11.166], [8.28, 4.0, 5.769], [10.03, 7.358, 6.055], [0.396, 3.266, 5.67], [7.738, 0.859, 7.497], [6.315, 4.391, 10.294], [0.888, 8.255, 5.929], [6.811, 3.658, 6.36], [7.69, 6.129, 13.412], [3.11, 9.458, 11.545], [4.859, 0.7, 7.315], [10.456, 3.391, 8.869], [2.749, 4.5, 13.585], [7.897, 2.24, 15.351], [3.263, 0.778, 7.749], [5.813, 3.358, 9.193], [2.763, 4.521, 10.862], [3.914, 7.117, 8.795], [10.159, 9.804, 7.632], [6.053, 0.933, 10.965], [6.037, 6.415, 6.81], [4.265, 3.652, 8.776], [2.271, 1.96, 14.049], [5.956, 1.846, 9.651], [1.536, 3.599, 8.867], [3.219, 5.278, 12.24], [0.844, 1.93, 6.475], [7.196, 6.24, 7.968], [6.655, 10.052, 5.617], [10.175, 5.834, 5.489], [1.899, 1.241, 11.596], [9.047, 7.003, 13.268], [2.39, 1.992, 7.038], [0.767, 8.231, 11.419], [3.182, 0.47, 10.99], [7.415, 8.677, 6.012], [8.17, 7.882, 9.982], [9.685, 3.086, 10.182], [3.168, 0.764, 9.371], [9.21, 0.554, 8.144], [8.287, 7.394, 8.387], [1.26, 1.148, 13.115], [6.299, 2.237, 5.754], [8.869, 8.301, 5.367], [2.333, 8.107, 11.114], [10.222, 1.77, 7.675], [4.596, 2.821, 14.796], [6.59, 10.006, 10.378], [5.806, 5.706, 11.081], [7.6, 8.695, 7.654], [9.184, 0.548, 9.692], [2.43, 9.941, 7.278], [3.054, 3.249, 14.619], [6.395, 0.706, 19.828], [2.483, 9.65, 16.894], [7.592, 5.719, 18.655], [6.356, 9.173, 23.621], [9.273, 4.438, 18.335], [10.207, 8.326, 19.575], [2.858, 9.176, 23.623], [3.161, 2.872, 19.655], [4.638, 9.909, 18.328], [10.14, 8.607, 13.076], [9.804, 5.668, 20.023], [4.602, 6.77, 21.619], [2.252, 8.184, 18.966], [5.661, 8.119, 16.682], [4.601, 2.773, 23.195], [9.854, 6.734, 23.58], [1.104, 9.495, 21.81], [2.854, 3.921, 23.633], [6.695, 6.87, 14.572], [6.352, 1.48, 23.566], [6.784, 8.464, 19.641], [2.855, 0.11, 22.09], [1.097, 1.525, 21.61], [6.356, 0.111, 22.093], [4.6, 1.52, 21.61], [0.635, 7.837, 14.734], [9.856, 0.115, 22.096], [9.856, 9.178, 23.628], [10.099, 0.461, 19.912], [4.605, 9.493, 21.804], [8.105, 1.524, 21.614], [4.606, 8.027, 23.2], [1.167, 2.251, 19.681], [8.318, 1.579, 19.473], [1.102, 2.773, 23.2], [3.245, 4.264, 18.2], [6.349, 3.921, 23.623], [1.049, 6.659, 19.463], [8.406, 7.393, 19.511], [9.727, 7.548, 16.208], [8.107, 8.027, 23.2], [8.22, 0.38, 17.837], [6.353, 5.361, 22.099], [2.853, 5.362, 22.105], [3.757, 8.002, 17.58], [8.56, 5.814, 16.129], [1.105, 8.029, 23.205], [9.852, 1.482, 23.571], [8.053, 7.984, 17.456], [2.593, 0.367, 19.925], [1.078, 1.359, 17.93], [9.854, 5.364, 22.106], [8.108, 6.773, 21.618], [0.946, 9.809, 18.54], [9.787, 3.04, 19.788], [10.294, 9.38, 16.988], [8.105, 4.247, 21.813], [8.109, 9.496, 21.808], [2.998, 7.316, 15.956], [2.855, 6.734, 23.576], [8.039, 4.613, 13.79], [2.85, 1.479, 23.561], [1.104, 4.248, 21.818], [6.358, 6.731, 23.571], [5.976, 2.312, 16.088], [2.68, 5.484, 19.8], [4.6, 4.244, 21.808], [8.103, 2.775, 23.2], [9.852, 3.924, 23.632], [4.41, 1.179, 19.362], [4.514, 5.866, 17.749], [1.1, 6.776, 21.622], [8.958, 0.476, 15.869], [0.799, 2.676, 16.649], [6.614, 6.2, 16.836], [8.332, 4.039, 15.428], [7.067, 6.249, 11.891], [9.035, 1.496, 11.425], [6.581, 4.264, 16.181], [2.398, 3.501, 16.121], [7.156, 1.57, 11.96], [6.433, 0.13, 15.879], [1.182, 3.9, 18.276], [2.79, 6.836, 12.053], [6.184, 8.937, 14.508], [7.78, 3.056, 18.319], [0.118, 1.393, 15.596], [1.161, 10.095, 13.602], [0.112, 6.456, 17.659], [8.742, 9.28, 14.749], [4.769, 2.452, 17.769], [10.26, 1.708, 12.915], [2.398, 8.983, 15.058], [4.281, 9.212, 14.334], [6.611, 9.567, 17.985]]}, "structure_after_r2SCAN": {"cell_angstrom": [10.5, 10.5, 29.0], "elements": "Si O O Si O O Si O O O O O O O O O O O Si Si O Si O O O O Si Si O O Si O O Si Si O Si O Si Si O O O O Si Si O O O O O O O Si Si O O O Si Si Si O O Si O O O Si O O O Si O O O O Hf O O O O Hf O O O O Hf O O O O O O Hf O Hf O O Hf O O O O Hf Hf Hf Hf Hf O Hf Hf Hf Hf O Hf Hf Hf O Hf O O O O Hf O Hf O O O O O O O O O O Hf O O Hf O Hf O O Zr Al Zr Al O Zr O O O O O O Zr O O O O O O O Zr O Zr", "tags": "00100110100011011001000010011011101100100111100001101101110010010111010111121121111211222212122221221222112121112122112211122111221212221122211211111111111111111111111", "positions_angstrom": [[9.808, 4.388, 6.163], [6.827, 3.411, 7.957], [8.937, 9.791, 11.743], [0.954, 9.727, 6.61], [6.502, 7.398, 5.614], [5.058, 6.69, 9.947], [2.912, 4.438, 9.247], [2.878, 5.903, 8.519], [6.797, 8.656, 12.437], [0.759, 0.532, 5.625], [5.803, 4.938, 6.166], [9.678, 7.114, 7.618], [4.918, 5.493, 12.267], [4.571, 1.085, 11.582], [9.866, 4.404, 7.778], [2.944, 8.213, 9.405], [10.318, 3.62, 16.085], [4.779, 7.23, 7.452], [6.358, 0.833, 6.599], [7.634, 9.001, 11.092], [8.28, 4.0, 5.769], [10.03, 7.358, 6.055], [0.396, 3.266, 5.67], [7.738, 0.859, 7.497], [6.263, 4.362, 10.31], [0.888, 8.255, 5.929], [6.811, 3.658, 6.36], [7.999, 6.102, 13.172], [3.23, 9.518, 11.461], [4.859, 0.7, 7.315], [10.458, 3.398, 8.878], [2.929, 4.645, 13.506], [8.383, 2.18, 14.992], [3.263, 0.778, 7.749], [5.805, 3.343, 9.187], [2.896, 4.552, 10.853], [3.914, 7.117, 8.795], [10.159, 9.804, 7.632], [6.044, 0.939, 10.943], [6.037, 6.415, 6.81], [4.265, 3.652, 8.776], [2.736, 2.056, 13.608], [5.987, 1.832, 9.615], [1.537, 3.618, 8.899], [3.322, 5.432, 12.157], [0.844, 1.93, 6.475], [7.196, 6.24, 7.968], [6.655, 10.052, 5.617], [10.175, 5.834, 5.489], [1.789, 1.197, 11.586], [9.267, 7.085, 13.001], [2.39, 1.992, 7.038], [0.84, 8.404, 11.108], [3.143, 0.565, 10.989], [7.415, 8.677, 6.012], [8.212, 7.901, 9.948], [9.689, 3.118, 10.2], [3.148, 0.829, 9.359], [9.21, 0.554, 8.144], [8.287, 7.394, 8.387], [1.369, 1.201, 13.297], [6.299, 2.237, 5.754], [8.869, 8.301, 5.367], [2.412, 8.23, 10.97], [10.222, 1.77, 7.675], [5.049, 2.923, 14.305], [6.57, 10.007, 10.355], [5.892, 5.756, 11.023], [7.6, 8.695, 7.654], [9.166, 0.58, 9.685], [2.43, 9.941, 7.278], [3.487, 3.298, 14.265], [6.986, 0.847, 19.348], [3.105, 9.811, 16.712], [8.099, 5.805, 18.321], [6.931, 9.3, 23.17], [9.824, 4.564, 17.892], [10.736, 8.431, 19.101], [3.433, 9.302, 23.171], [3.698, 2.978, 19.205], [5.226, 9.998, 18.049], [10.361, 8.689, 12.835], [10.373, 5.766, 19.603], [5.178, 6.897, 21.167], [2.799, 8.345, 18.809], [6.106, 8.123, 16.435], [5.176, 2.899, 22.743], [10.429, 6.861, 23.128], [1.679, 9.621, 21.358], [3.429, 4.048, 23.181], [7.054, 6.786, 14.397], [6.927, 1.606, 23.114], [7.372, 8.622, 19.265], [3.43, 0.236, 21.638], [1.672, 1.651, 21.158], [6.931, 0.237, 21.641], [5.175, 1.646, 21.158], [0.951, 7.66, 14.32], [10.431, 0.241, 21.644], [10.431, 9.304, 23.176], [10.658, 0.564, 19.492], [5.18, 9.619, 21.352], [8.68, 1.65, 21.162], [5.181, 8.153, 22.748], [1.686, 2.368, 19.25], [8.884, 1.693, 19.004], [1.677, 2.899, 22.748], [3.775, 4.338, 17.747], [6.924, 4.048, 23.171], [1.598, 6.75, 19.027], [8.943, 7.481, 19.093], [10.12, 7.505, 15.841], [8.682, 8.153, 22.749], [8.849, 0.446, 17.332], [6.928, 5.488, 21.647], [3.428, 5.488, 21.654], [4.233, 8.228, 17.394], [9.04, 5.71, 15.878], [1.68, 8.155, 22.753], [10.428, 1.608, 23.119], [8.569, 8.089, 17.063], [3.116, 0.509, 19.452], [1.463, 1.442, 17.499], [10.43, 5.491, 21.654], [8.683, 6.899, 21.166], [1.49, 9.904, 18.213], [10.33, 3.146, 19.37], [11.102, 9.329, 16.434], [8.68, 4.373, 21.361], [8.684, 9.622, 21.356], [3.114, 7.309, 16.09], [3.43, 6.86, 23.124], [8.499, 4.602, 13.469], [3.425, 1.606, 23.109], [1.679, 4.374, 21.366], [6.933, 6.857, 23.119], [6.385, 2.294, 15.594], [3.234, 5.602, 19.317], [5.175, 4.37, 21.356], [8.678, 2.902, 22.748], [10.427, 4.05, 23.18], [4.972, 1.306, 18.946], [5.158, 5.759, 17.351], [1.676, 6.902, 21.17], [9.606, 0.579, 15.418], [1.36, 2.773, 16.285], [7.011, 6.121, 16.521], [8.787, 4.0, 15.1], [7.26, 6.185, 11.713], [9.071, 1.511, 11.43], [7.038, 4.208, 15.768], [2.976, 3.482, 15.824], [7.171, 1.538, 11.944], [6.697, 0.136, 15.514], [1.677, 4.007, 17.844], [2.784, 6.93, 11.893], [6.301, 8.879, 14.374], [8.332, 3.17, 17.892], [0.911, 1.487, 15.043], [1.393, 10.054, 13.541], [0.528, 6.476, 17.293], [9.179, 9.347, 14.549], [5.299, 2.461, 17.298], [10.254, 1.505, 12.967], [2.506, 8.902, 15.01], [4.401, 9.01, 14.244], [7.182, 9.666, 17.595]]}, "run_times": ["melt and quench of 2 cells with the learned potential PET-MAD, 64 runs (167 atoms): 2,811 to 7,148 s each on 4 vCPUs (AMD EPYC, Intel Xeon).", "r²SCAN relaxation, 128 runs (167 atoms): 130 to 963 s each on 16 vCPUs (AMD EPYC, Intel Xeon).", "HSE06 single point, 4 runs (167 atoms): 444 to 1,041 s each on 16 vCPUs (AMD EPYC, Intel Xeon)."]}